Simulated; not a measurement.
{"formula": "CuMnGaS3", "space_group": "Cm", "property": "effective masses", "method": {"name": "r²SCAN without spin–orbit coupling or phonons, as the bare bands' conductivity masses, averaged over each edge's carriers at 300 K", "program": "The DFT code and BoltzTraP2 26.3.1", "known_error": "We have no test on magnets, whose masses depend strongly on the functional."}, "notes": ["A carrier's mass is the harmonic mean over directions.", "The distance to the next band is the least at one k-point, among the states within 0.1 eV of the edge.", "The moments are held in their order, which a real crystal may have lost at 300 K. Another order, even of nearly the same energy, can halve or double a heavy mass.", "The remaining notes are on the crystal's structure and ground state.", "r²SCAN can choose the wrong magnetic order, or give one to a crystal that really has none."], "caution": "Some of these results are doubtful; see the notes after them.", "values": {"electron_mass_mₑ": 0.37, "electron_masses_by_direction_mₑ": {"along b": 0.23, "at 6° from the normal to the ab plane": 0.39, "at 6° from a": 0.81}, "electron_density_of_states_mass_mₑ": 0.38, "effective_density_of_conduction_states_at_300_K_per_cm3": 6e+18, "distance_to_the_next_conduction_band_of_its_spin_eV": 0.37, "hole_mass_mₑ": 1.2, "hole_masses_by_direction_mₑ": {"along b": 0.48, "at 3° from c": 3.4, "at 3° from the normal to the bc plane": 35}, "hole_density_of_states_mass_mₑ": 3.7, "effective_density_of_valence_states_at_300_K_per_cm3": 1.8e+20, "distance_to_the_next_valence_band_of_its_spin_eV": 0.24}, "structure": {"cell": {"a": 12.643, "b": 3.772, "c": 5.437, "beta": 115.43}, "sites": [["Cu", "2a", 0, 0, 0], ["Mn", "2a", 0.3341, 0, 0.3293], ["Ga", "2a", 0.6611, 0, 0.6416], ["S", "2a", 0.1595, 0, 0.8954], ["S", "2a", 0.5026, 0, 0.2397], ["S", "2a", 0.8321, 0, 0.5958]], "relaxed_in": "r²SCAN", "starting_structure": "a calculated one, made by putting other elements into a structure from the Materials Project or the Crystallography Open Database and relaxing it with the learned potential PET-OMat"}, "ground_state": {"method": "r²SCAN", "program": "dft", "energy_above_hull_meV_per_atom": 23, "magnetic_order": "antiferromagnetic"}, "notes_on_the_results": {"notes": ["The gap of these bands, 1.22 eV, is well under HSE06's, 2.05, but HSE06 can overstate the gaps of such compounds, so either may be the nearer.", "The magnetic cell is twice as large as the crystal's primitive cell. That folds the bands, so the next band can be the same one, brought from another wavevector.", "The remaining notes are on the crystal's structure and ground state.", "Without a U, the gap in r²SCAN of a compound with moments on an open d shell can be several times too narrow."]}, "run_times": {"this_property": ["r²SCAN single point with band energies, 6 runs (12 atoms, 192 k-points, spin-polarised): from 21 s (bands at 1 k-point) to 66 s (bands at 290 k-points) on 16 vCPUs (AMD EPYC), summing to 4.6 min.", "BoltzTraP2, band interpolation and Boltzmann transport (12 atoms, 10 bands, 665 irreducible k-points): 17 s on 4 vCPUs (AMD EPYC).", "Together these used 74 vCPU-minutes."]}}